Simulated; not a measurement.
{"formula": "TmPS", "space_group": "Pnma", "property": "lattice thermal conductivity", "of": {"temperature_K": 300}, "method": {"name": "the phonons' Boltzmann equation with three-phonon, four-phonon and isotope scattering, and wave-like tunnelling between branches, on forces from r²SCAN", "program": "Our DFT code, phono3py 4.13 and FourPhonon 1.3, with our own scripts for the force constants", "known_error": "In our test of r²SCAN near 300 K on 44 crystals that are bonded in three dimensions, it lay typically 13% above single crystals' measured values and 50% above polycrystals', and one in ten was off by a factor of 2."}, "notes": ["The crystal is taken as perfectly ordered, and any mixing of its elements on one kind of site, as in a solid solution, would usually lower the conductivity, and greatly if their masses differ widely.", "The conductivity is a mean over directions, for the perfect lattice as it is at 0 K, whether or not that survives to this temperature.", "The strongest bonds set the cubic forces' share, which says little of a loosely held atom.", "The carriers' medians are weighted by the heat that each mode carries, and that of the free path needn't be the product of the other two. These medians follow whichever modes still carry the heat, so more scattering can raise them.", "The carriers' speed along a direction is only its part that way, and the figures that name no direction are of the mean.", "Branches are counted from the lowest at each wavevector.", "The phonons' mesh has 243 wavevectors, and a listed mode's share of the heat is that of all its equivalent wavevectors together. The modes nearest Γ also stand for the longer waves that the mesh misses, so their shares, and those of the lowest frequencies, depend on the mesh.", "Tunnelling between branches is in the conductivity, and is left out of the shares of the heat and of the medians.", "The 4f levels of Tm, which scatter phonons and hold heat in a real crystal, are left out.", "An element's sites are numbered in the order in which the structure lists them.", "Wavevectors q are in the reciprocal axes of the conventional cell.", "Our tests of these vibrations against measurement had no crystal with a partly filled 4f shell in the core.", "The remaining notes are on the crystal's structure and ground state.", "Tm is calculated as trivalent, with its 4f electrons held in the core, so their moment and levels are left out. Its PAW file is pslibrary's, regenerated with an added f projector that was set by agreement with VASP.", "Tm's empty 4f level may really lie below the conduction band, and narrow the gap."], "caution": "Some of these results are doubtful; see the notes after them.", "values": {"conductivity_W_per_m_K": 6.4, "conductivity_by_axis_W_per_m_K": {"a": 7.8, "b": 8.2, "c": 3.0}, "isotopically_pure_conductivity_W_per_m_K": 6.4, "conductivity_in_100_nm_grains_W_per_m_K": 4.5, "conductivity_by_axis_within_one_100_nm_grain_W_per_m_K": {"a": 5.7, "b": 6.1, "c": 1.8}, "frequency_below_which_heat_is_carried_in_100_nm_grains_cm-1": {"50%": 84, "90%": 203}, "percent_of_heat_by_the_lowest_three_branches_in_100_nm_grains": 31, "lattice_thermal_diffusivity_mm2_per_s": 3.2, "isochoric_heat_capacity_MJ_per_m3_K": 1.96, "heat_carriers": {"median_free_path_nm": 29, "median_speed_km_per_s": 2.4, "median_lifetime_ps": 13, "percent_of_heat_capacity_that_carries_half_the_heat": 2.5}, "heat_carriers_along_the_best_direction": {"median_speed_km_per_s": 1.8, "median_lifetime_ps": 12, "percent_of_heat_capacity_that_carries_half_the_heat": 2.2}, "heat_carriers_along_the_worst_direction": {"median_speed_km_per_s": 1.8, "median_lifetime_ps": 20, "percent_of_heat_capacity_that_carries_half_the_heat": 0.32}, "frequency_below_which_heat_is_carried_cm-1": {"50%": 71, "90%": 163}, "percent_of_heat_by_frequency_cm-1": {"0 to 50": 33, "50 to 100": 37, "100 to 150": 19, "150 to 200": 4, "200 to 250": 1, "250 to 300": 3, "over 300": 3}, "percent_of_heat_by_branch": {"1": 17, "2": 15, "3": 11, "4": 4, "5": 7, "6": 5, "7 to 72": 42}, "modes_that_carry_the_most_heat": [{"branch": 5, "at": "q = (1/9, 1/9, 1/3)", "equivalent_wavevectors": 8, "frequency_cm-1": 56, "speed_km_per_s": 4.2, "lifetime_ps": 22, "percent_of_heat": 2.7}, {"branch": 3, "at": "q = (1/9, 1/9, 0)", "equivalent_wavevectors": 4, "frequency_cm-1": 48, "speed_km_per_s": 4.6, "lifetime_ps": 27, "percent_of_heat": 2.2}, {"branch": 2, "at": "q = (0, 1/9, 0)", "equivalent_wavevectors": 2, "frequency_cm-1": 19, "speed_km_per_s": 2.7, "lifetime_ps": 99, "percent_of_heat": 1.7}, {"branch": 1, "at": "q = (1/9, 1/9, 1/3)", "equivalent_wavevectors": 8, "frequency_cm-1": 35, "speed_km_per_s": 2.8, "lifetime_ps": 32, "percent_of_heat": 1.7}, {"branch": 2, "at": "q = (1/9, 0, 0)", "equivalent_wavevectors": 2, "frequency_cm-1": 20, "speed_km_per_s": 2.8, "lifetime_ps": 88, "percent_of_heat": 1.6}, {"branch": 1, "at": "q = (1/9, 0, 1/3)", "equivalent_wavevectors": 4, "frequency_cm-1": 27, "speed_km_per_s": 2.7, "lifetime_ps": 48, "percent_of_heat": 1.4}, {"branch": 1, "at": "q = (0, 1/9, 1/3)", "equivalent_wavevectors": 4, "frequency_cm-1": 26, "speed_km_per_s": 2.6, "lifetime_ps": 50, "percent_of_heat": 1.4}, {"branch": 1, "at": "q = (1/9, 0, 0)", "equivalent_wavevectors": 2, "frequency_cm-1": 20, "speed_km_per_s": 2.8, "lifetime_ps": 74, "percent_of_heat": 1.3}], "heat_capacity_weighted_anharmonic_linewidth_percent_of_frequency": 0.94, "cubic_forces_at_classical_thermal_displacements_percent_of_harmonic": 16, "four_phonon_percent_of_heat_carrying_phonons_scattering": 6, "tunnelling_percent_of_conductivity": 3}, "structure": {"cell": {"a": 5.278, "b": 5.251, "c": 16.497}, "sites": [["Tm", "4c", 0.0119, 0.25, 0.1462], ["Tm", "4c", 0.4856, 0.25, 0.8617], ["P", "8d", 0.2095, 0.5355, 0.9974], ["S", "4c", 0.0086, 0.25, 0.3154], ["S", "4c", 0.487, 0.25, 0.6889]], "relaxed_in": "r²SCAN", "starting_structure": "a calculated one from the Materials Project"}, "ground_state": {"method": "r²SCAN", "program": "our DFT code", "energy_above_hull_meV_per_atom": 0, "magnetic_order_without_4f_moments": "none"}, "notes_on_the_results": {"notes": ["The force constants were fitted to the forces in 58 randomly displaced supercells, without the long-range forces of Born charges, which couldn't be calculated.", "The conductivity would be 7% higher without four-phonon scattering, and 2% lower in the relaxation-time approximation.", "Our own correction for the longest sound waves, which phono3py's mesh samples poorly, gives 10% of the conductivity.", "The grains' walls are taken to scatter every phonon. The conductivity in grains includes 0.17 W/(m K) of tunnelling, which was calculated again with the walls' scattering added to the modes' widths. The values by axis within one grain include tunnelling.", "By the fitted force constants, the lowest optical mode at Γ is 44 cm⁻¹, moving the atoms mostly along b, with 85% of its kinetic energy on Tm (43% on Tm1 and 42% on Tm2) and 15% on S; and the lowest mode of the waves that double the cell, at q = (0, 0, 1/2), is 26 cm⁻¹, moving the atoms mostly along b, with 75% of its kinetic energy on Tm (38% on Tm2 and 38% on Tm1), 14% on S and 11% on P. Under 40 cm⁻¹ the fit can be off by tens of cm⁻¹, and can hide a weak instability. A mode can be low because its atoms are heavy, so these shares needn't show which atom is held most loosely.", "A separate calculation of its harmonic spectrum, by frozen waves, found no imaginary mode at its own wavevectors.", "The remaining notes are on the crystal's structure and ground state.", "In r²SCAN, a gap as narrow as this crystal's is often half the real one, or less."]}, "run_times": {"this_property": ["Drawing of randomly displaced supercells: 3 s on 4 vCPUs (AMD EPYC).", "Our DFT code, r²SCAN single point, 62 runs: from 10 s (72 atoms, 6 k-points) to 63 s (96 atoms, 6 k-points) on 16 vCPUs, summing to 24 min.", "phono3py and FourPhonon, phonon Boltzmann transport with three-phonon scattering and randomly sampled four-phonon processes, after a fit of force constants to given forces (24 atoms, 243 three-phonon q-points): 10 min on 16 vCPUs (AMD EPYC).", "Together these used 9.2 vCPU-hours."]}}